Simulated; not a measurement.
{"formula": "Sc3AuC", "space_group": "I4/mcm", "property": "electric field gradients and quadrupole couplings", "method": {"name": "r²SCAN", "program": "dft", "known_error": "These runs use's own PAW data, which differ from the ground state's."}, "notes": ["The gradients are for atoms at rest. Vzz is the tensor's principal value of largest size. A coupling is the size of eQVzz/h, for the isotope's tabulated quadrupole moment Q (Stone, IAEA, INDC(NDS)-0833, 2021). A site's number counts its element's sites in the structure's order.", "Spin–orbit coupling is left out, which can move the gradients at and beside Au. In our tests it moved some heavy elements' by next to nothing, and Bi's in Bi₂Se₃ by over half."], "caution": "Some of these results are doubtful; see the notes after them.", "values": {"sites": {"Sc1": {"Vzz_1e21_V_per_m2": -11.0, "asymmetry": 0.0, "isotope": "45Sc", "quadrupole_coupling_size_MHz": 58.5, "highest_NQR_line_MHz": 12.5}, "Sc2": {"Vzz_1e21_V_per_m2": -9.04, "asymmetry": 0.25, "isotope": "45Sc", "quadrupole_coupling_size_MHz": 48.1, "highest_NQR_line_MHz": 10.2}, "Au": {"Vzz_1e21_V_per_m2": -5.37, "asymmetry": 0.0, "Vzz_axis": "along c", "isotope": "197Au", "quadrupole_coupling_size_MHz": 71.0, "highest_NQR_line_MHz": 35.5}, "C": {"Vzz_1e21_V_per_m2": -0.01}}}, "structure": {"cell": {"a": 6.28, "c": 9.051}, "sites": [["Sc", "4a", 0, 0, 0.25], ["Sc", "8h", 0.1968, 0.6968, 0], ["Au", "4b", 0, 0.5, 0.25], ["C", "4c", 0, 0, 0]], "relaxed_in": "r²SCAN", "starting_structure": "a calculated one from the Alexandria database"}, "ground_state": {"method": "r²SCAN", "program": "dft", "energy_above_hull_meV_per_atom": 0, "magnetic_order": "none"}, "notes_on_the_results": {"notes": ["By Löwdin's projections in the DFT code, Au's d orbitals hold 9.57 electrons, and dxy + dx²−y² − (dxz + dyz)/2 − dz² is +0.03, with z along the axis of Vzz. These counts move charge from anions to cations, so they compare only between sites with like neighbours, and to about 0.03 electron. A positive imbalance makes Vzz more positive, but uneven p orbitals, which aren't counted, often outweigh it.", "The gradient at Au is less sure than the known error says. Those of linear gold(I) were 11 to 38% too small, and those of square-planar gold(III) up to 1.9 mm/s off, most of all where the measured one is near zero.", "At Sc1, Sc2 and C, a coarser mesh of k-points may change the gradient by up to a quarter, or by 0.04 × 10²¹ V/m² where it is small.", "At C the asymmetry comes out as 0.00. Only Vzz is given as a value, and it shows only that the gradient is near zero, since in a metal so small a one may be mostly the k-mesh's noise."]}, "run_times": {"this_property": ["r²SCAN single point with electric field gradients (10 atoms, 13×13×13 k-mesh): 2.0 min on 4 vCPUs (Intel Xeon).", "r²SCAN single point with electric field gradients on a coarser k-mesh as a check (10 atoms, 10×10×10 k-mesh): 43 s on 4 vCPUs (Intel Xeon).", "r²SCAN single point (10 atoms, 8×8×8 k-mesh): 19 s on 4 vCPUs (AMD EPYC).", "Together these used 12 vCPU-minutes."]}}